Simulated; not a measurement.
{"formula": "CaGa2Sb2O7", "space_group": "R32", "property": "orbital make-up of the electronic states", "method": {"name": "r²SCAN, with Löwdin's projections of the states", "program": "our DFT code", "known_error": "In our tests on 61 crystals, our DFT code and VASP agreed within 0.05 eV on a centre and 1 point on a share nine times in ten, but another choice of orbitals often changes a share by 10 to 60% of itself, and typically moves a centre by 0.1 eV, or by 0.3 for an early metal's d and 0.7 for a metal's p."}, "notes": ["Our DFT code projects the states on free atoms' orbitals, made orthogonal by Löwdin's method, and our own script averages over energy, so counts and shares are approximate.", "A shell's centre is the mean energy of the middle 80% of its filled states, over all its element's atoms, and its marks are the means around their 10% and 90% points. Its count includes its share of the bonds, so a formally empty shell has one too.", "What a shell has below the lowest energy that is counted, as in the 2s bands of N, O and F, is left out, so its count can be short.", "Energies are from the valence-band top, and states are counted down to −12 eV, or −17 for Ga 4s and Sb 5s. A shell may have gaps between its marks, so its centre is a mean and needn't be a level. Weight in a distant band can pull a mark far out, and the centre too.", "The shares of the highest filled and the lowest empty state are means over any states that are degenerate with them. Those within 0.3 eV can differ, since a flatter band nearby can outweigh that state.", "The rest of the states lies in shells that aren't named, such as most elements' outer s, or in no orbital, as between the atoms. Most metals' empty p shells aren't projected on, so their neighbours' counts and shares take in part of that weight.", "The empty d shell of Ca is projected on for the shares, and not for the counts.", "The d shell of Ca is wide enough to take in part of the neighbours' states, so its weight in the filled states can be too high.", "These states are calculated without spin–orbit coupling, which would split Sb 5p.", "The remaining notes are on the crystal's structure and ground state.", "The gap in r²SCAN is typically 20 to 30% too narrow, by our tests."], "values": {"filled_shells": {"Ga 4s": {"electrons_per_atom": 0.5, "centre_eV": -5.83, "lower_mark_eV": -7.2, "upper_mark_eV": -4.3}, "Ga 4p": {"electrons_per_atom": 0.8, "centre_eV": -3.62, "lower_mark_eV": -5.9, "upper_mark_eV": -1.8}, "Sb 5s": {"electrons_per_atom": 1.4, "centre_eV": -5.82, "lower_mark_eV": -8.0, "upper_mark_eV": -0.3}, "Sb 5p": {"electrons_per_atom": 1.6, "centre_eV": -3.11, "lower_mark_eV": -4.8, "upper_mark_eV": -0.4}, "O 2p": {"electrons_per_atom": 5.0, "centre_eV": -2.55, "lower_mark_eV": -5.5, "upper_mark_eV": -0.7}}, "shares_within_0.3_eV_of_the_valence_band_top_percent": {"O 2p": 68, "Sb 5s": 15, "Sb 5p": 13, "Ca 3d": 1, "the rest": 2}, "shares_within_0.3_eV_of_the_conduction_band_bottom_percent": {"Sb 5p": 55, "O 2p": 19, "Ga 4p": 4, "Ca 3d": 4, "Ga 4s": 3, "the rest": 14}, "shares_of_the_highest_filled_state_percent": {"O 2p": 58, "Sb 5s": 24, "Sb 5p": 14, "Ga 4p": 1, "the rest": 2}, "shares_of_the_lowest_empty_state_percent": {"Sb 5p": 56, "O 2p": 18, "Ga 4p": 4, "Ca 3d": 4, "Ga 4s": 3, "the rest": 14}}, "structure": {"cell": {"a": 5.334, "c": 23.166}, "sites": [["Ca", "3a", 0, 0, 0], ["Ga", "6c", 0, 0, 0.4221], ["Sb", "6c", 0, 0, 0.2237], ["O", "3b", 0, 0, 0.5], ["O", "18f", 0.0115, 0.6446, 0.9361]], "relaxed_in": "r²SCAN", "starting_structure": "a calculated one, made by putting other elements into a structure from the Materials Project or the Crystallography Open Database and relaxing it with the learned potential PET-OMat"}, "ground_state": {"method": "r²SCAN", "program": "our DFT code", "energy_above_hull_meV_per_atom": 56, "magnetic_order": "none"}, "run_times": {"this_property": ["Our DFT code, r²SCAN single point with density of states, 2 runs (12 atoms, 6×6×6 k-mesh, 12×12×12 k-mesh for the density of states): 28 to 30 s each on 16 vCPUs (AMD EPYC).", "Of these, the runs added for the analysis of the shells (methods run: r²SCAN) used 8.0 vCPU-minutes.", "Of these, the runs added for the analysis of the band edges (methods run: r²SCAN) used 7.5 vCPU-minutes.", "A calculation may also rest on runs that weren't added for it."]}}